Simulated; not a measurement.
{"formula": "Bi2FeO(SeO3)2Cl3", "space_group": "P2_1/m", "property": "infrared spectrum", "method": {"name": "r²SCAN+U+rVV10 (U = 2.5 eV on Fe), from the harmonic vibrations at Γ and the Born charges, with those charges from Berry phases, and with the electronic permittivity in HSE06", "program": "dft", "known_error": "In our tests of r²SCAN on 200 measured infrared and Raman lines of 41 crystals, half of the frequencies were within 1.6% and nine in ten within 7%, soft ones worst, but no intensity was compared with a measurement; none of those tests was on a magnet."}, "notes": ["In our tests HSE06's electronic permittivity was 5% below the measured one in MnO, and 7 to 25% below PBEsol+U's in four oxides.", "By symmetry, the optical modes are 25Ag + 17Bg, seen in Raman spectra alone; and 19Au + 26Bu, seen in infrared spectra alone.", "Only a few kinds of bond are examined in naming a mode's motion, so it may also stretch others.", "The lines are at their harmonic, transverse frequencies. Stability away from Γ wasn't calculated. Intensities are areas, averaged over directions and for a mole of the formula as it's written. A relative one has the largest as 100, and is null where symmetry forbids the line. Brackets give the direction of the field that is absorbed. Only the main shares of the kinetic energy are given.", "The values leave out spin–orbit coupling.", "The remaining notes are on the crystal's structure and ground state.", "In our tests on oxides, the gap in r²SCAN with a U missed measured ones by 0.5 eV on average, and was about as often too wide as too narrow.", "r²SCAN+U+rVV10 can choose the wrong magnetic order, or give one to a crystal that really has none."], "values": {"infrared_active_lines": 45, "strongest_line_cm-1": 501, "its_intensity_km_per_mol": 2077, "total_intensity_km_per_mol": 11480, "highest_polar_longitudinal_frequency_cm-1": 847, "lines": [{"frequency_cm-1": 42, "symmetry": "Ag", "relative_intensity": null, "raman_active": true, "kinetic_energy": "Bi 77%"}, {"frequency_cm-1": 54, "symmetry": "Bg", "relative_intensity": null, "raman_active": true, "kinetic_energy": "Bi 91%"}, {"frequency_cm-1": 56, "symmetry": "Ag", "relative_intensity": null, "raman_active": true, "kinetic_energy": "Bi 91%"}, {"frequency_cm-1": 57, "symmetry": "Au (∥ b)", "relative_intensity": 4, "raman_active": false, "kinetic_energy": "Bi 77%, Cl 17%"}, {"frequency_cm-1": 62, "symmetry": "Au (∥ b)", "relative_intensity": 0, "raman_active": false, "kinetic_energy": "Cl 81%"}, {"frequency_cm-1": 64, "symmetry": "Bu (⊥ b)", "relative_intensity": 3, "raman_active": false, "kinetic_energy": "Bi 72%"}, {"frequency_cm-1": 67, "symmetry": "Bg", "relative_intensity": null, "raman_active": true, "kinetic_energy": "Bi 80%"}, {"frequency_cm-1": 68, "symmetry": "Ag", "relative_intensity": null, "raman_active": true, "kinetic_energy": "Bi 75%"}, {"frequency_cm-1": 74, "symmetry": "Bu (⊥ b)", "relative_intensity": 0, "raman_active": false, "kinetic_energy": "Bi 86%"}, {"frequency_cm-1": 82, "symmetry": "Bu (⊥ b)", "relative_intensity": 8, "raman_active": false, "kinetic_energy": "Bi 58%, Se 21%"}, {"frequency_cm-1": 89, "symmetry": "Au (∥ b)", "relative_intensity": 17, "raman_active": false, "kinetic_energy": "Bi 51%, Fe 18%"}, {"frequency_cm-1": 95, "symmetry": "Bg", "relative_intensity": null, "raman_active": true, "kinetic_energy": "Cl 90%"}, {"frequency_cm-1": 97, "symmetry": "Au (∥ b)", "relative_intensity": 0, "raman_active": false, "kinetic_energy": "O 42%, Cl 36%, Se 17%"}, {"frequency_cm-1": 101, "symmetry": "Ag", "relative_intensity": null, "raman_active": true, "kinetic_energy": "Se 36%, Bi 31%, O 28%", "motion": "shifts SeO₃ groups"}, {"frequency_cm-1": 108, "symmetry": "Au (∥ b)", "relative_intensity": 0, "raman_active": false, "kinetic_energy": "Cl 88%"}, {"frequency_cm-1": 109, "symmetry": "Bu (⊥ b)", "relative_intensity": 25, "raman_active": false, "kinetic_energy": "Cl 45%, Bi 25%"}, {"frequency_cm-1": 110, "symmetry": "Bg", "relative_intensity": null, "raman_active": true, "kinetic_energy": "Cl 78%"}, {"frequency_cm-1": 113, "symmetry": "Bu (⊥ b)", "relative_intensity": 12, "raman_active": false, "kinetic_energy": "Cl 68%"}, {"frequency_cm-1": 113, "symmetry": "Ag", "relative_intensity": null, "raman_active": true, "kinetic_energy": "Bi 58%, Se 19%"}, {"frequency_cm-1": 116, "symmetry": "Ag", "relative_intensity": null, "raman_active": true, "kinetic_energy": "Cl 78%, Bi 16%"}, {"frequency_cm-1": 128, "symmetry": "Au (∥ b)", "relative_intensity": 0, "raman_active": false, "kinetic_energy": "Cl 57%, Se 22%"}, {"frequency_cm-1": 133, "symmetry": "Bg", "relative_intensity": null, "raman_active": true, "kinetic_energy": "Cl 87%"}, {"frequency_cm-1": 137, "symmetry": "Bg", "relative_intensity": null, "raman_active": true, "kinetic_energy": "O 58%, Se 36%", "motion": "shifts SeO₃ groups"}, {"frequency_cm-1": 137, "symmetry": "Bu (⊥ b)", "relative_intensity": 2, "raman_active": false, "kinetic_energy": "Se 49%, Fe 17%, Cl 15%", "motion": "shifts SeO₃ groups"}, {"frequency_cm-1": 144, "symmetry": "Bu (⊥ b)", "relative_intensity": 2, "raman_active": false, "kinetic_energy": "Se 39%, Fe 20%, O 18%"}, {"frequency_cm-1": 145, "symmetry": "Ag", "relative_intensity": null, "raman_active": true, "kinetic_energy": "Se 47%, O 23%, Cl 20%", "motion": "shifts SeO₃ groups"}, {"frequency_cm-1": 150, "symmetry": "Bg", "relative_intensity": null, "raman_active": true, "kinetic_energy": "O 42%, Cl 30%, Se 25%"}, {"frequency_cm-1": 153, "symmetry": "Bu (⊥ b)", "relative_intensity": 0, "raman_active": false, "kinetic_energy": "Cl 41%, Se 22%, O 21%"}, {"frequency_cm-1": 155, "symmetry": "Au (∥ b)", "relative_intensity": 34, "raman_active": false, "kinetic_energy": "Cl 43%, Fe 26%, O 25%"}, {"frequency_cm-1": 155, "symmetry": "Ag", "relative_intensity": null, "raman_active": true, "kinetic_energy": "Cl 56%, Se 23%"}, {"frequency_cm-1": 163, "symmetry": "Au (∥ b)", "relative_intensity": 0, "raman_active": false, "kinetic_energy": "O 51%, Cl 35%"}, {"frequency_cm-1": 168, "symmetry": "Ag", "relative_intensity": null, "raman_active": true, "kinetic_energy": "Cl 91%"}, {"frequency_cm-1": 171, "symmetry": "Au (∥ b)", "relative_intensity": 0, "raman_active": false, "kinetic_energy": "O 52%, Fe 21%, Se 16%"}, {"frequency_cm-1": 175, "symmetry": "Bg", "relative_intensity": null, "raman_active": true, "kinetic_energy": "O 78%, Cl 20%", "motion": "turns SeO₃ groups"}, {"frequency_cm-1": 178, "symmetry": "Bu (⊥ b)", "relative_intensity": 1, "raman_active": false, "kinetic_energy": "Cl 81%"}, {"frequency_cm-1": 188, "symmetry": "Ag", "relative_intensity": null, "raman_active": true, "kinetic_energy": "Cl 47%, Se 35%"}, {"frequency_cm-1": 194, "symmetry": "Au (∥ b)", "relative_intensity": 0, "raman_active": false, "kinetic_energy": "Fe 60%, O 24%"}, {"frequency_cm-1": 196, "symmetry": "Bu (⊥ b)", "relative_intensity": 12, "raman_active": false, "kinetic_energy": "Cl 83%"}, {"frequency_cm-1": 204, "symmetry": "Au (∥ b)", "relative_intensity": 1, "raman_active": false, "kinetic_energy": "O 48%, Fe 41%"}, {"frequency_cm-1": 210, "symmetry": "Ag", "relative_intensity": null, "raman_active": true, "kinetic_energy": "Se 63%, O 16%", "motion": "shifts SeO₃ groups"}, {"frequency_cm-1": 213, "symmetry": "Bg", "relative_intensity": null, "raman_active": true, "kinetic_energy": "O 44%, Cl 43%"}, {"frequency_cm-1": 218, "symmetry": "Bg", "relative_intensity": null, "raman_active": true, "kinetic_energy": "O 50%, Cl 36%"}, {"frequency_cm-1": 228, "symmetry": "Ag", "relative_intensity": null, "raman_active": true, "kinetic_energy": "Cl 71%"}, {"frequency_cm-1": 228, "symmetry": "Bu (⊥ b)", "relative_intensity": 6, "raman_active": false, "kinetic_energy": "Cl 64%, O 19%"}, {"frequency_cm-1": 234, "symmetry": "Bu (⊥ b)", "relative_intensity": 3, "raman_active": false, "kinetic_energy": "O 44%, Se 29%"}, {"frequency_cm-1": 238, "symmetry": "Au (∥ b)", "relative_intensity": 29, "raman_active": false, "kinetic_energy": "O 69%, Fe 23%"}, {"frequency_cm-1": 245, "symmetry": "Ag", "relative_intensity": null, "raman_active": true, "kinetic_energy": "Cl 65%, Se 19%"}, {"frequency_cm-1": 265, "symmetry": "Bu (⊥ b)", "relative_intensity": 0, "raman_active": false, "kinetic_energy": "Fe 29%, O 23%, Cl 23%"}, {"frequency_cm-1": 271, "symmetry": "Bg", "relative_intensity": null, "raman_active": true, "kinetic_energy": "O 60%, Se 36%", "motion": "turns SeO₃ groups"}, {"frequency_cm-1": 277, "symmetry": "Ag", "relative_intensity": null, "raman_active": true, "kinetic_energy": "O 74%, Se 16%", "motion": "turns SeO₃ groups"}, {"frequency_cm-1": 289, "symmetry": "Bu (⊥ b)", "relative_intensity": 7, "raman_active": false, "kinetic_energy": "O 49%, Fe 36%"}, {"frequency_cm-1": 303, "symmetry": "Ag", "relative_intensity": null, "raman_active": true, "kinetic_energy": "O 76%", "motion": "turns SeO₃ groups"}, {"frequency_cm-1": 306, "symmetry": "Au (∥ b)", "relative_intensity": 4, "raman_active": false, "kinetic_energy": "O 54%, Se 29%, Fe 16%", "motion": "bends SeO₃ groups"}, {"frequency_cm-1": 313, "symmetry": "Bu (⊥ b)", "relative_intensity": 1, "raman_active": false, "kinetic_energy": "O 45%, Fe 33%, Se 21%"}, {"frequency_cm-1": 321, "symmetry": "Bg", "relative_intensity": null, "raman_active": true, "kinetic_energy": "O 80%, Se 19%", "motion": "turns SeO₃ groups"}, {"frequency_cm-1": 322, "symmetry": "Ag", "relative_intensity": null, "raman_active": true, "kinetic_energy": "O 91%"}, {"frequency_cm-1": 326, "symmetry": "Bu (⊥ b)", "relative_intensity": 5, "raman_active": false, "kinetic_energy": "O 47%, Fe 32%, Se 17%"}, {"frequency_cm-1": 329, "symmetry": "Ag", "relative_intensity": null, "raman_active": true, "kinetic_energy": "O 95%", "motion": "bends SeO₃ groups"}, {"frequency_cm-1": 335, "symmetry": "Au (∥ b)", "relative_intensity": 0, "raman_active": false, "kinetic_energy": "O 50%, Fe 31%, Se 17%", "motion": "stretches Fe–O"}, {"frequency_cm-1": 343, "symmetry": "Bu (⊥ b)", "relative_intensity": 5, "raman_active": false, "kinetic_energy": "O 85%", "motion": "bends SeO₃ groups"}, {"frequency_cm-1": 351, "symmetry": "Bg", "relative_intensity": null, "raman_active": true, "kinetic_energy": "O 98%", "motion": "bends SeO₃ groups"}, {"frequency_cm-1": 360, "symmetry": "Bu (⊥ b)", "relative_intensity": 2, "raman_active": false, "kinetic_energy": "O 82%", "motion": "bends SeO₃ groups"}, {"frequency_cm-1": 371, "symmetry": "Au (∥ b)", "relative_intensity": 2, "raman_active": false, "kinetic_energy": "O 82%, Fe 16%", "motion": "stretches Fe–O"}, {"frequency_cm-1": 382, "symmetry": "Ag", "relative_intensity": null, "raman_active": true, "kinetic_energy": "O 97%", "motion": "bends SeO₃ groups"}, {"frequency_cm-1": 390, "symmetry": "Bu (⊥ b)", "relative_intensity": 13, "raman_active": false, "kinetic_energy": "O 69%, Fe 24%"}, {"frequency_cm-1": 394, "symmetry": "Au (∥ b)", "relative_intensity": 0, "raman_active": false, "kinetic_energy": "O 98%", "motion": "bends SeO₃ groups"}, {"frequency_cm-1": 400, "symmetry": "Bg", "relative_intensity": null, "raman_active": true, "kinetic_energy": "O 99%", "motion": "bends SeO₃ groups"}, {"frequency_cm-1": 401, "symmetry": "Ag", "relative_intensity": null, "raman_active": true, "kinetic_energy": "O 95%"}, {"frequency_cm-1": 419, "symmetry": "Bu (⊥ b)", "relative_intensity": 32, "raman_active": false, "kinetic_energy": "O 77%, Fe 20%", "motion": "stretches Fe–O"}, {"frequency_cm-1": 477, "symmetry": "Ag", "relative_intensity": null, "raman_active": true, "kinetic_energy": "O 88%", "motion": "bends SeO₃ groups"}, {"frequency_cm-1": 479, "symmetry": "Bu (⊥ b)", "relative_intensity": 8, "raman_active": false, "kinetic_energy": "O 90%", "motion": "bends SeO₃ groups"}, {"frequency_cm-1": 497, "symmetry": "Bu (⊥ b)", "relative_intensity": 16, "raman_active": false, "kinetic_energy": "O 89%", "motion": "bends SeO₃ groups"}, {"frequency_cm-1": 501, "symmetry": "Au (∥ b)", "relative_intensity": 100, "raman_active": false, "kinetic_energy": "O 86%", "motion": "stretches Fe–O"}, {"frequency_cm-1": 508, "symmetry": "Bg", "relative_intensity": null, "raman_active": true, "kinetic_energy": "O 92%", "motion": "stretches Fe–O"}, {"frequency_cm-1": 517, "symmetry": "Ag", "relative_intensity": null, "raman_active": true, "kinetic_energy": "O 93%", "motion": "bends SeO₃ groups"}, {"frequency_cm-1": 599, "symmetry": "Au (∥ b)", "relative_intensity": 0, "raman_active": false, "kinetic_energy": "O 83%, Se 16%", "motion": "stretches Se–O antisymmetrically"}, {"frequency_cm-1": 601, "symmetry": "Bg", "relative_intensity": null, "raman_active": true, "kinetic_energy": "O 85%", "motion": "stretches Se–O antisymmetrically"}, {"frequency_cm-1": 650, "symmetry": "Au (∥ b)", "relative_intensity": 67, "raman_active": false, "kinetic_energy": "O 88%", "motion": "stretches Se–O antisymmetrically"}, {"frequency_cm-1": 656, "symmetry": "Bu (⊥ b)", "relative_intensity": 47, "raman_active": false, "kinetic_energy": "O 84%, Se 15%", "motion": "stretches Se–O antisymmetrically"}, {"frequency_cm-1": 672, "symmetry": "Ag", "relative_intensity": null, "raman_active": true, "kinetic_energy": "O 86%", "motion": "stretches Se–O"}, {"frequency_cm-1": 705, "symmetry": "Bu (⊥ b)", "relative_intensity": 23, "raman_active": false, "kinetic_energy": "O 85%", "motion": "stretches Se–O antisymmetrically"}, {"frequency_cm-1": 718, "symmetry": "Ag", "relative_intensity": null, "raman_active": true, "kinetic_energy": "O 84%, Se 15%", "motion": "stretches Se–O antisymmetrically"}, {"frequency_cm-1": 719, "symmetry": "Bg", "relative_intensity": null, "raman_active": true, "kinetic_energy": "O 91%", "motion": "stretches Se–O antisymmetrically"}, {"frequency_cm-1": 802, "symmetry": "Ag", "relative_intensity": null, "raman_active": true, "kinetic_energy": "O 90%", "motion": "stretches Se–O symmetrically"}, {"frequency_cm-1": 803, "symmetry": "Bu (⊥ b)", "relative_intensity": 32, "raman_active": false, "kinetic_energy": "O 89%", "motion": "stretches Se–O symmetrically"}, {"frequency_cm-1": 817, "symmetry": "Bu (⊥ b)", "relative_intensity": 22, "raman_active": false, "kinetic_energy": "O 87%", "motion": "stretches Se–O"}, {"frequency_cm-1": 817, "symmetry": "Ag", "relative_intensity": null, "raman_active": true, "kinetic_energy": "O 87%", "motion": "stretches Se–O"}]}, "structure": {"cell": {"a": 8.518, "b": 7.123, "c": 8.599, "beta": 107.11}, "sites": [["Bi", "2e", 0.2176, 0.25, 0.7717], ["Bi", "2e", 0.3083, 0.25, 0.2605], ["Fe", "2a", 0, 0, 0], ["Se", "2e", 0.7584, 0.25, 0.6781], ["Se", "2e", 0.8935, 0.25, 0.2889], ["Cl", "2e", 0.48, 0.25, 0.0275], ["Cl", "4f", 0.3824, 0.0142, 0.6182], ["O", "2e", 0.099, 0.25, 0.3759], ["O", "2e", 0.1059, 0.25, 0.0187], ["O", "2e", 0.934, 0.25, 0.6288], ["O", "4f", 0.1294, 0.5616, 0.8436], ["O", "4f", 0.2068, 0.562, 0.185]], "relaxed_in": "r²SCAN+U+rVV10 (U = 2.5 eV on Fe)", "starting_structure": "a measured one from the Crystallography Open Database"}, "ground_state": {"method": "r²SCAN+U+rVV10", "program": "dft", "energy_above_hull_meV_per_atom": 0, "magnetic_order": "antiferromagnetic"}, "notes_on_the_results": {"notes": ["The Born charges, as means over directions and each element's atoms, are 4.98 for Bi, 3.79 for Fe, 3.40 for Se, −1.67 for Cl and −2.22 for O. A line's dipole needn't follow from the mean Born charges, since their principal values run from 2.12 to 4.63 for Se, from −2.93 to −0.34 for Cl and from −4.13 to −0.83 for O."]}, "run_times": {"this_property": ["r²SCAN+U+rVV10 finite-difference Γ-point phonons with their ground state (30 atoms, 36 k-points, spin-polarised): 42 min on 16 vCPUs (Intel Xeon).", "r²SCAN+U+rVV10 single point with Berry-phase polarisation, 54 runs (30 atoms, 4×4×4 k-mesh, spin-polarised): 37 s to 2.4 min each on 16 vCPUs, summing to 68 min.", "HSE06 single point (30 atoms, 8 k-points, spin-polarised): 48 s on 16 vCPUs (Intel Xeon).", "HSE06 DFPT permittivity and Born charges with their ground state (30 atoms, 8 k-points, further k-points of its own for the field's response, spin-polarised): 17 min on 32 vCPUs (Intel Xeon).", "Together these used 38 vCPU-hours."]}}